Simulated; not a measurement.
{"material": "amorphous Al₉₄Y₆ oxide", "family": "amorphous high-κ oxides", "design": {"base": "Al", "second": "Y", "second_percent": 6, "third": null, "third_percent": 0, "fourth": null, "fourth_percent": 0, "nitrogen": 0}, "nominal_atomic_percent": {"Al": 37.6, "O": 60.0, "Y": 2.4}, "method": "One cell of this glass, which learned potentials quenched from the melt and DFT then relaxed. One cell's values scatter about the glass's. Springs kept the hot anions from pairing. So fast a quench leaves more disorder than a real glass has, and the composition may really crystallise or unmix. VASP then calculated the cells in r²SCAN+rVV10 at one k-point, without spin. A cell counts as relaxed if no force is over 0.15 eV/Å. A learned potential proposes how the ions follow a strain or a field, and directions in which it slides are pinned. That can leave one cell's modulus a fifth too high. The moduli are Voigt's averages, an upper bound. Neighbours are counted within 1.32 times the cation's usual distance to its three nearest anions, and their means are over the cations. The mean bond length averages each kind of bond's median. The formation energy is from the elements' crystals and molecules, whose runs had their own cutoff and k-meshes, with no correction. The electrons' responses are plain r²SCAN's. The spectrum is of independent electrons on a finer mesh, with the empty bands raised by HSE06's shift. Tauc's line is fitted where α is 30,000 to 200,000 per cm, and no gap is given where it ends well below the cells' lowest transitions. The index is at 633 nm, from ε∞ in a finite field, with that spectrum's dispersion.", "check_against_measurements": {"summary": "Against measurements on dense films and bulk glasses of oxides and oxynitrides, this method's mean error, and its root-mean-square error in a change, were: density 1% low and 5% (45 cases); Young's modulus 18% low and 21% (29 cases); index 1% high and 3% (34 cases); dielectric constant κ 3% low and 37% (76 cases); Tauc gap 13% low and 23% (31 cases, and 1 with no value). Over amorphous materials of all sorts, they were 1% high and 2% for 50 bond lengths, and 1% high and 13% for 53 coordination numbers. No formation energy or thermal conductivity was compared.", "properties": {"density": {"bar": "met", "least_change_taken_as_resolved": "12%"}, "Young's modulus": {"bar": "missed, with an error in a change of 21% (23% among films), against a bar of 11% and 64% for predicting no change", "least_change_taken_as_resolved": "26%"}, "refractive index": {"bar": "missed, with an error in a change of 4.1% among films, against a bar of 3.5% and 19% for predicting no change", "least_change_taken_as_resolved": "7%"}, "dielectric constant κ": {"bar": "missed, with an error in a change of 37% (45% among films), against a bar of 15% and 90% for predicting no change", "least_change_taken_as_resolved": "57%"}, "Tauc gap": {"bar": "missed, with an error in a change of 23%, against a bar of 9% and 39% for predicting no change", "least_change_taken_as_resolved": "26%"}, "mean bond length": {"bar": "missed, with an error in a change of 2.7% among films, against a bar of 2% and 22% for predicting no change", "least_change_taken_as_resolved": "4%"}, "mean coordination number": {"bar": "missed, with an error in a change of 13% (15% among films), against a bar of 10% and 69% for predicting no change", "least_change_taken_as_resolved": "17%"}}}, "atoms_in_the_cell": {"Al": 38, "O": 60, "Y": 2}, "density_g_per_cm3": 3.245, "youngs_modulus_gpa": 154.582, "mean_coordination": 4.675, "mean_bond_length_angstrom": 1.837, "formation_energy_ev_per_atom": -3.253, "bulk_modulus_gpa": 124.858, "shear_modulus_gpa": 59.746, "failures": [], "structure_from_the_learned_potential": {"cubic_cell_side_angstrom": 10.353, "positions_angstrom": {"Al": [[7.955, 7.0, 4.327], [6.758, 5.595, 6.369], [7.24, 8.499, 6.645], [3.967, 8.236, 5.996], [2.94, 4.058, 3.228], [1.001, 7.27, 0.491], [0.368, 9.766, 4.862], [1.499, 0.256, 10.127], [2.157, 0.61, 2.827], [5.601, 0.812, 1.263], [5.706, 4.295, 8.461], [2.08, 7.556, 3.573], [5.294, 4.748, 0.994], [6.246, 7.722, 1.723], [4.539, 9.658, 3.483], [0.905, 7.794, 6.65], [6.65, 2.153, 3.62], [3.054, 5.487, 9.496], [9.307, 6.293, 2.068], [8.501, 3.411, 7.642], [5.417, 0.734, 5.753], [7.009, 1.257, 7.874], [3.337, 2.264, 1.119], [7.848, 10.3, 4.507], [8.008, 3.496, 1.51], [10.312, 0.79, 7.518], [1.336, 2.381, 5.28], [9.988, 9.365, 2.015], [4.45, 3.759, 5.384], [3.039, 8.624, 8.843], [8.663, 3.409, 4.647], [5.553, 7.507, 8.709], [0.53, 5.29, 4.524], [8.902, 0.854, 10.226], [4.327, 0.583, 8.86], [7.189, 9.231, 10.078], [4.974, 6.437, 3.724], [0.664, 5.355, 7.723]], "O": [[10.341, 9.615, 6.585], [2.781, 9.189, 3.098], [0.958, 2.015, 6.89], [3.843, 6.977, 9.041], [4.423, 4.764, 3.972], [9.604, 4.499, 8.462], [2.667, 0.096, 8.762], [10.326, 0.478, 9.246], [5.17, 1.266, 7.493], [8.758, 1.68, 7.508], [0.284, 7.054, 8.17], [0.928, 5.89, 6.102], [6.628, 7.493, 10.282], [5.443, 2.361, 4.974], [0.989, 8.132, 4.864], [5.2, 4.528, 6.742], [1.928, 4.565, 8.555], [7.27, 0.595, 9.509], [7.588, 8.613, 8.391], [5.168, 6.248, 1.885], [7.85, 7.267, 2.478], [6.92, 3.052, 8.345], [5.428, 8.176, 3.265], [9.653, 6.836, 0.364], [1.962, 2.035, 0.041], [0.074, 3.561, 4.676], [9.104, 2.427, 0.503], [9.422, 6.054, 3.931], [8.018, 4.174, 6.125], [6.189, 0.318, 3.864], [2.775, 3.325, 5.027], [8.086, 6.83, 6.517], [4.514, 4.523, 9.705], [4.237, 9.866, 5.297], [4.008, 3.77, 1.71], [7.579, 3.724, 3.308], [4.832, 9.222, 9.011], [1.84, 5.584, 3.372], [1.915, 5.777, 0.461], [6.505, 5.868, 8.256], [6.124, 9.523, 1.168], [9.453, 9.897, 3.616], [2.59, 8.256, 7.116], [3.555, 7.18, 4.648], [4.613, 1.519, 10.328], [8.779, 9.635, 0.739], [0.952, 0.133, 1.552], [6.458, 6.12, 4.695], [4.053, 0.793, 2.322], [1.777, 8.658, 10.124], [7.765, 8.625, 4.945], [1.383, 0.786, 4.446], [7.002, 0.062, 6.393], [8.194, 1.695, 4.576], [6.922, 4.452, 0.538], [9.517, 4.59, 1.65], [2.152, 2.487, 2.575], [0.574, 7.77, 2.225], [5.505, 7.853, 6.839], [6.717, 1.989, 1.851]], "Y": [[0.549, 3.755, 0.117], [8.509, 6.637, 8.913]]}}, "structure_relaxed_by_dft": {"cubic_cell_side_angstrom": 10.344, "positions_angstrom": {"Al": [[7.958, 6.997, 4.342], [6.758, 5.588, 6.361], [7.231, 8.5, 6.634], [3.964, 8.232, 5.988], [2.941, 4.058, 3.215], [1.012, 7.26, 0.502], [0.366, 9.755, 4.863], [1.494, 0.252, 10.118], [2.144, 0.613, 2.819], [5.605, 0.812, 1.246], [5.699, 4.292, 8.45], [2.078, 7.556, 3.566], [5.301, 4.743, 0.994], [6.244, 7.714, 1.725], [4.532, 9.653, 3.47], [0.91, 7.774, 6.643], [6.64, 2.155, 3.611], [3.061, 5.489, 9.498], [9.302, 6.286, 2.075], [8.496, 3.401, 7.643], [5.411, 0.735, 5.738], [6.992, 1.258, 7.869], [3.339, 2.258, 1.119], [7.843, 10.296, 4.491], [8.008, 3.492, 1.513], [10.302, 0.787, 7.516], [1.326, 2.379, 5.266], [9.968, 9.351, 2.01], [4.436, 3.755, 5.38], [3.038, 8.62, 8.834], [8.653, 3.409, 4.641], [5.556, 7.507, 8.697], [0.534, 5.282, 4.519], [8.889, 0.85, 10.218], [4.311, 0.593, 8.842], [7.176, 9.22, 10.068], [4.97, 6.434, 3.722], [0.667, 5.336, 7.724]], "O": [[10.329, 9.606, 6.585], [2.774, 9.186, 3.089], [0.936, 2.025, 6.879], [3.845, 6.977, 9.034], [4.418, 4.761, 3.97], [9.592, 4.495, 8.461], [2.654, 0.096, 8.745], [10.309, 0.463, 9.241], [5.158, 1.272, 7.477], [8.746, 1.67, 7.517], [0.292, 7.042, 8.166], [0.937, 5.872, 6.101], [6.62, 7.481, 10.276], [5.432, 2.362, 4.963], [0.987, 8.122, 4.862], [5.193, 4.526, 6.733], [1.931, 4.56, 8.569], [7.257, 0.594, 9.506], [7.566, 8.603, 8.382], [5.166, 6.24, 1.886], [7.849, 7.265, 2.484], [6.91, 3.05, 8.336], [5.423, 8.172, 3.261], [9.66, 6.806, 0.368], [1.961, 2.024, 0.045], [0.071, 3.557, 4.662], [9.102, 2.421, 0.509], [9.42, 6.054, 3.936], [8.015, 4.169, 6.124], [6.181, 0.323, 3.855], [2.765, 3.32, 5.018], [8.087, 6.83, 6.498], [4.519, 4.525, 9.699], [4.231, 9.857, 5.285], [4.014, 3.765, 1.705], [7.569, 3.725, 3.307], [4.825, 9.226, 8.998], [1.84, 5.584, 3.368], [1.937, 5.777, 0.481], [6.501, 5.866, 8.24], [6.112, 9.511, 1.166], [9.446, 9.891, 3.612], [2.59, 8.249, 7.108], [3.551, 7.176, 4.641], [4.607, 1.518, 10.313], [8.762, 9.621, 0.734], [0.942, 0.126, 1.547], [6.452, 6.123, 4.694], [4.047, 0.79, 2.307], [1.787, 8.65, 10.125], [7.758, 8.627, 4.938], [1.378, 0.783, 4.442], [6.989, 0.065, 6.391], [8.184, 1.696, 4.572], [6.93, 4.455, 0.537], [9.515, 4.577, 1.677], [2.15, 2.488, 2.572], [0.568, 7.764, 2.228], [5.499, 7.851, 6.829], [6.72, 1.988, 1.842]], "Y": [[0.558, 3.754, 0.149], [8.513, 6.635, 8.909]]}}, "run_times": ["melt and quench on the learned potential PET-MAD-S 1.6 (with VASP's single points, to correct its pressure), 6 runs (100 atoms): 6,319 to 8,165 s each on 4 vCPUs (AMD EPYC).", "r²SCAN+rVV10 relaxation in VASP, 6 runs (100 atoms): 218 to 475 s each on 16 vCPUs (AMD EPYC).", "r²SCAN response to a field in VASP, 4 runs (100 atoms): 601 to 1,425 s each on 16 vCPUs (AMD EPYC, Intel Xeon).", "r²SCAN+rVV10 force constants in VASP, 4 runs (100 atoms): 387 to 879 s each on 16 vCPUs (AMD EPYC).", "r²SCAN+rVV10 elastic constants in VASP, 6 runs (100 atoms): 764 to 1,032 s each on 16 vCPUs (AMD EPYC).", "HSE06 levels in VASP, 4 runs (100 atoms): 126 to 198 s each on 16 vCPUs (AMD EPYC, Intel Xeon).", "r²SCAN optical spectrum in VASP, 4 runs (100 atoms): 409 to 784 s each on 16 vCPUs (AMD EPYC)."]}